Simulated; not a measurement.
{"formula": "InF2", "space_group": "C2/m", "property": "refractive index and optical absorption", "method": {"name": "r²SCAN by independent particles, moved to HSE06's gap, without excitons, local fields, phonons or spin–orbit coupling", "program": "dft", "known_error": "In our tests on 54 crystals with direct gaps over 1.2 eV, it missed the refractive index measured below the gap by 3% on average, while Abbe numbers were about a quarter too high, and absorption near the edge was often only half the measured."}, "notes": ["The onsets share the error of HSE06's gap. In our tests on 31 oxides and halides of Zn, Cd, Ga, In, Ge, Sn or Sb, HSE06's gap was nearly always narrower than the measured one, by 0.55 eV on average.", "Coordinates of k are in the reciprocal axes of the conventional cell.", "The remaining notes are on the crystal's structure and ground state.", "The gap of a halide in r²SCAN is typically 25 to 35% too narrow, by our tests."], "values": {"refractive_index_at_long_wavelengths": 1.81, "electronic_permittivity": 3.27, "refractive_index_at_589_nm": 1.87, "refractive_index_at_589_nm_by_polarisation": {"at 12° from c": 1.76, "along b": 1.8, "at 46° from a": 2.04}, "birefringence_at_long_wavelengths": 0.204, "birefringence_at_589_nm": 0.272, "abbe_number": 17, "onset_of_direct_absorption_at_1_per_μm_eV": 3.46, "onset_above_band_gap_eV": 0.16, "onset_of_direct_absorption_at_10_per_μm_eV": 4.04, "direct_absorption_at_589_nm_per_μm": 0, "efficiency_of_an_ideal_solar_cell_0.5_μm_thick_by_direct_absorption_percent": 1.3}, "structure": {"cell": {"a": 9.671, "b": 3.683, "c": 6.024, "beta": 124.11}, "sites": [["In", "4i", 0.1673, 0, 0.1858], ["F", "4i", 0.215, 0, 0.8313], ["F", "4i", 0.3701, 0, 0.5849]], "relaxed_in": "r²SCAN", "starting_structure": "a calculated one from the Alexandria database"}, "ground_state": {"method": "r²SCAN", "program": "dft", "energy_above_hull_meV_per_atom": 0, "magnetic_order": "none"}, "notes_on_the_results": {"notes": ["Every transition is moved up by 0.68 eV, which makes the least direct gap 3.45 eV, as in HSE06. The band gap in HSE06 is 3.30 eV, and without phonons nothing is absorbed between the two.", "The transition across r²SCAN's least direct gap, at the zone-boundary point k = (1, 0, 0), is allowed: its Kane energy 2|p|²/m is 3.08 eV, as a mean over polarisations.", "Some polarisation reaches 1 per μm at 3.45 eV, and at 4.44 eV all of them do, a spread of 0.99 eV. The first polarisation lies nearly perpendicular to the bc plane and the last along b, 90° apart.", "Up to 10 eV, the mean ε₂, smoothed by 0.1 eV, has peaks of 3.2 at 5.5 eV, 2.6 at 6.5 eV and 2.5 at 8.3 eV."]}, "run_times": {"this_property": ["HSE06 single point with band energies (6 atoms, 108 k-points, bands at 6 k-points): 11 s on 16 vCPUs (AMD EPYC).", "r²SCAN single point with independent-particle optics (6 atoms, 192 k-points, 96-point k-mesh for the optics, 47 bands, k·p interpolation between the k-points): 23 s on 4 vCPUs (AMD EPYC).", "r²SCAN single point with independent-particle optics (6 atoms, 192 k-points, 1 k-point for the optics, 11 empty bands): 6 s on 4 vCPUs (AMD EPYC).", "Together these used 4.9 vCPU-minutes."]}}